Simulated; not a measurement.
{"material": "amorphous SiO₂/largely crystalline HfO₂ with an oxide layer of Be", "family": "dipole layers between amorphous silica and largely crystalline hafnia", "design": {"dopant": "Be", "codopant": null, "share": 50}, "added_cations_1e14_per_cm2": {"Be": 7.26}, "method": "Learned potentials made this structure. NEP89 quenched the two films, and PET-MAD relaxed them, and then, with every mass set to 25 u, melted the middle of the stack at 5000 K, held it at 3200 K for 4.5 ps, cooled it to 1400 K in 9 ps and then to 100 K, and relaxed it. r²SCAN at 500 eV (PAW, Γ point, dipole correction) then relaxed it for up to 12 steps, towards 0.12 eV/Å. Atoms tagged 0 stayed where the potentials put them, and those tagged 2 moved as one body. The undoped stacks' and crystalline oxides' values were calculated beforehand in the DFT code, with the same PAW files. A threshold shift is the vacuum step of a blank, which is the same stack with a layer of HfO₂, less this stack's.", "check_against_measurements": "This method missed its check: for six elements, differences between mean shifts were 0.32 V off, where 0.25 was allowed and predicting no change gives 0.44. That supports a large change's direction, and not its size. The other quantities are unchecked. No measured shift was compared for Be.", "limits": "There is no silicon channel, gate metal or fixed charge, and the layer was put at the interface by hand. The potentials have no explicit long-range electrostatics. PET-MAD's energies favour large dipoles more than r²SCAN's do, so it probably exaggerates differences between layers. The slab's free faces can set its gap. The melt's height is fixed by an assumed volume for each oxide, which the added thickness mostly repeats.", "note": "This is one small glass. Its step scatters from glass to glass by 0.6 to 1.2 V, depending on the layer, so only the mean of many is a prediction. A state's shares are as the DFT code divides it among the atoms, and another division would give other shares.", "zero_of_the_shifts": "The blank only adds HfO₂ to HfO₂, which should shift nothing, yet its vacuum step lies 0.26 ± 0.05 V from that of the stack with no layer, for an unknown cause. So the zero of these shifts is unsure by about that much, and those from the blank were mostly more negative than the measured ones.", "threshold_shift_of_all_cells_V": {"mean": 0.151, "standard_error": 0.078, "cells": 127, "mean_from_the_stack_with_no_layer": 0.411}, "r2SCAN": {"vacuum_step_hafnia_less_silica_eV": -0.872, "slab_gap_eV": 3.836, "highest_filled_state_shares": {"Si": 0.0, "O": 0.94, "Hf": 0.04, "Be": 0.02}, "lowest_empty_state_shares": {"Si": 0.43, "O": 0.56, "Hf": 0.0, "Be": 0.02}, "threshold_shift_V": -1.15, "largest_force_left_eV_per_angstrom": 0.08, "dopants": {"Be": {"effective_coordination_number": 3.14, "oxygen_bond_angstrom": 1.57, "share_of_its_oxygens_on_Si": 0.42, "share_of_its_oxygens_on_Hf": 0.67}}, "Si_O_Si_bridges": 41, "oxygens_on_one_Si": 13, "O_O_bonds": 0}, "structure_from_the_learned_potentials": {"cell_angstrom": [10.5, 10.5, 28.0], "elements": "Si O Si O Si O Si Si O O O Si O Si O O O Si O O O O Si O Si O O O O Si O O O O O O Si Si Si Si Si O O O O O Si O O O O O O O O O Si O O O Si Si O O O Si O Si O O Si Si O O Hf Hf O O Hf O Hf O O O O Hf Hf O Hf O Hf O O Hf O O O O O Hf O Hf O O O O Hf O O O O Hf O O Hf O O Hf Hf O O Hf O Hf Hf O Hf O O O Hf O O O Hf O O O O O O Hf Hf O Be O O Be Be O Be Be O O O O Be Be Be O", "tags": "0101000011111101111111011001100100101110100001111000001000010100110100101212211221211221122211122111212111112212111122111222121212212212221212221111111111111111", "positions_angstrom": [[3.743, 9.258, 7.433], [5.772, 0.769, 13.228], [0.996, 9.025, 6.592], [2.304, 2.826, 9.923], [5.669, 6.847, 7.599], [3.729, 0.395, 7.647], [1.188, 6.043, 6.272], [9.689, 3.949, 6.041], [9.82, 9.202, 12.122], [8.961, 4.784, 16.787], [9.295, 3.355, 12.674], [8.716, 1.176, 9.444], [1.758, 9.745, 13.027], [1.618, 6.394, 11.643], [6.398, 7.084, 9.024], [4.465, 1.953, 11.33], [0.965, 3.193, 17.059], [5.516, 2.286, 12.568], [0.223, 4.563, 10.05], [8.79, 10.217, 10.108], [4.892, 3.288, 13.595], [0.198, 6.202, 12.387], [3.985, 4.706, 6.394], [7.649, 6.835, 16.28], [3.002, 8.755, 13.205], [5.349, 4.508, 5.468], [6.988, 3.467, 7.302], [8.814, 2.514, 10.322], [2.574, 7.165, 12.846], [10.188, 5.199, 8.707], [9.614, 4.097, 7.668], [8.375, 1.153, 13.673], [8.946, 6.193, 8.991], [3.477, 3.138, 6.632], [1.49, 7.427, 10.4], [4.702, 2.614, 8.714], [8.226, 3.544, 11.424], [8.406, 9.167, 11.288], [3.806, 2.524, 10.029], [4.295, 1.884, 7.329], [9.784, 1.936, 13.384], [2.595, 9.152, 6.284], [4.532, 5.652, 7.644], [8.241, 4.316, 5.336], [0.747, 9.041, 8.202], [2.399, 5.038, 11.36], [10.174, 6.221, 13.924], [8.13, 7.625, 10.914], [10.114, 7.117, 17.166], [8.18, 1.117, 6.297], [0.695, 7.567, 5.925], [9.844, 1.242, 8.307], [0.072, 10.287, 6.104], [0.232, 5.026, 5.455], [1.403, 9.996, 10.502], [2.716, 5.594, 5.869], [6.854, 4.629, 6.15], [5.634, 1.477, 6.517], [7.288, 1.22, 8.708], [4.339, 9.139, 12.481], [9.772, 1.103, 6.655], [7.064, 0.52, 14.329], [5.046, 8.304, 7.097], [3.22, 8.6, 8.826], [7.69, 5.006, 10.84], [7.699, 6.429, 9.946], [6.85, 6.189, 6.66], [1.708, 8.752, 9.486], [0.929, 5.877, 7.883], [10.278, 2.436, 5.857], [0.621, 10.158, 11.936], [7.044, 1.832, 7.212], [6.51, 2.898, 17.634], [3.042, 3.131, 20.652], [2.803, 6.363, 14.922], [1.794, 6.623, 22.238], [5.897, 4.878, 22.662], [6.996, 5.096, 18.527], [2.672, 10.171, 18.496], [0.647, 4.874, 22.664], [1.794, 3.125, 22.238], [1.521, 1.305, 18.544], [8.292, 3.125, 20.652], [6.705, 4.224, 15.504], [6.466, 1.457, 15.52], [9.706, 8.373, 21.134], [7.044, 3.126, 22.239], [0.913, 5.483, 14.827], [0.457, 5.166, 17.071], [0.649, 8.374, 22.658], [4.456, 8.377, 21.134], [5.571, 10.127, 20.848], [1.74, 5.016, 18.67], [2.585, 3.113, 18.529], [1.459, 10.229, 16.526], [0.649, 1.376, 22.661], [8.291, 6.628, 20.651], [7.045, 8.214, 18.451], [9.629, 4.92, 19.031], [5.4, 4.738, 17.304], [3.09, 4.879, 22.61], [8.333, 6.572, 18.319], [0.32, 6.622, 20.848], [0.126, 1.827, 14.752], [2.224, 6.462, 16.738], [6.482, 0.276, 18.17], [8.195, 10.047, 18.581], [9.54, 8.42, 19.074], [0.322, 3.126, 20.848], [3.04, 10.125, 20.65], [7.276, 9.492, 14.75], [9.706, 4.874, 21.135], [4.394, 5.288, 15.214], [4.274, 8.478, 19.017], [0.082, 1.327, 16.727], [1.724, 8.329, 18.586], [8.341, 1.379, 22.61], [1.793, 10.124, 22.235], [8.718, 8.364, 15.613], [9.276, 1.394, 18.915], [7.058, 9.633, 11.964], [9.707, 1.376, 21.134], [5.898, 1.376, 22.663], [7.042, 6.626, 22.237], [8.387, 3.334, 18.387], [3.091, 8.376, 22.609], [3.117, 6.676, 18.569], [3.09, 1.377, 22.603], [3.987, 3.122, 17.034], [8.338, 4.877, 22.607], [4.456, 4.877, 21.135], [4.202, 4.808, 18.994], [8.342, 8.376, 22.61], [8.29, 10.127, 20.653], [5.164, 1.322, 17.251], [5.57, 3.126, 20.85], [3.041, 6.626, 20.651], [5.899, 8.378, 22.661], [3.102, 8.501, 14.846], [0.318, 10.125, 20.848], [6.837, 2.846, 11.899], [4.458, 1.376, 21.132], [7.044, 10.126, 22.239], [5.57, 6.628, 20.847], [5.542, 7.944, 18.217], [10.157, 7.779, 14.437], [8.727, 2.297, 16.617], [8.026, 5.331, 15.561], [5.668, 9.819, 12.408], [9.224, 9.935, 16.802], [1.574, 4.093, 10.478], [7.29, 2.723, 16.079], [0.157, 1.178, 12.212], [8.749, 5.598, 14.209], [4.891, 6.734, 17.455], [3.894, 10.267, 16.779], [5.402, 4.278, 14.592], [2.734, 9.712, 15.877], [0.263, 8.097, 18.181], [4.056, 1.351, 18.984]]}, "structure_after_r2SCAN": {"cell_angstrom": [10.5, 10.5, 28.0], "elements": "Si O Si O Si O Si Si O O O Si O Si O O O Si O O O O Si O Si O O O O Si O O O O O O Si Si Si Si Si O O O O O Si O O O O O O O O O Si O O O Si Si O O O Si O Si O O Si Si O O Hf Hf O O Hf O Hf O O O O Hf Hf O Hf O Hf O O Hf O O O O O Hf O Hf O O O O Hf O O O O Hf O O Hf O O Hf Hf O O Hf O Hf Hf O Hf O O O Hf O O O Hf O O O O O O Hf Hf O Be O O Be Be O Be Be O O O O Be Be Be O", "tags": "0101000011111101111111011001100100101110100001111000001000010100110100101212211221211221122211122111212111112212111122111222121212212212221212221111111111111111", "positions_angstrom": [[3.743, 9.258, 7.433], [5.808, 1.077, 13.309], [0.996, 9.025, 6.592], [2.4, 3.178, 9.958], [5.669, 6.847, 7.599], [3.729, 0.395, 7.647], [1.188, 6.043, 6.272], [9.689, 3.949, 6.041], [9.893, 9.335, 12.113], [8.9, 5.27, 16.917], [9.311, 3.578, 12.633], [8.712, 1.328, 9.454], [1.793, 10.088, 12.987], [1.576, 6.674, 11.793], [6.398, 7.084, 9.024], [4.485, 2.231, 11.403], [0.921, 3.721, 17.135], [5.543, 2.589, 12.631], [0.217, 4.651, 10.088], [8.783, 10.462, 10.263], [4.985, 3.656, 13.632], [0.141, 6.544, 12.507], [3.985, 4.706, 6.394], [7.596, 7.277, 16.356], [3.008, 9.102, 13.286], [5.349, 4.508, 5.468], [6.988, 3.467, 7.302], [8.764, 2.733, 10.23], [2.539, 7.512, 12.951], [10.188, 5.199, 8.707], [9.614, 4.097, 7.668], [8.386, 1.445, 13.802], [8.946, 6.193, 8.991], [3.477, 3.138, 6.632], [1.46, 7.601, 10.474], [4.702, 2.614, 8.714], [8.238, 3.738, 11.4], [8.43, 9.325, 11.364], [3.854, 2.713, 10.058], [4.295, 1.884, 7.329], [9.786, 2.201, 13.41], [2.595, 9.152, 6.284], [4.532, 5.652, 7.644], [8.241, 4.316, 5.336], [0.747, 9.041, 8.202], [2.309, 5.294, 11.546], [10.09, 6.605, 14.031], [8.165, 7.842, 10.795], [10.043, 7.652, 17.272], [8.18, 1.117, 6.297], [0.695, 7.567, 5.925], [9.844, 1.242, 8.307], [0.072, 10.287, 6.104], [0.232, 5.026, 5.455], [1.404, 10.171, 10.454], [2.716, 5.594, 5.869], [6.854, 4.629, 6.15], [5.634, 1.477, 6.517], [7.288, 1.22, 8.708], [4.391, 9.428, 12.623], [9.772, 1.103, 6.655], [7.039, 0.925, 14.486], [5.046, 8.304, 7.097], [3.22, 8.6, 8.826], [7.672, 5.208, 10.902], [7.729, 6.564, 9.94], [6.85, 6.189, 6.66], [1.712, 8.862, 9.502], [0.929, 5.877, 7.883], [10.278, 2.436, 5.857], [0.619, 10.376, 11.901], [7.044, 1.832, 7.212], [6.464, 3.408, 17.716], [2.958, 3.688, 20.756], [2.747, 6.791, 15.048], [1.709, 7.18, 22.342], [5.812, 5.435, 22.766], [6.926, 5.614, 18.635], [2.61, 10.694, 18.591], [0.563, 5.431, 22.768], [1.71, 3.682, 22.342], [1.461, 1.826, 18.614], [8.207, 3.682, 20.756], [6.651, 4.685, 15.599], [6.428, 1.936, 15.603], [9.621, 8.93, 21.238], [6.959, 3.683, 22.343], [0.854, 5.966, 14.963], [0.387, 5.675, 17.218], [0.565, 8.931, 22.762], [4.372, 8.934, 21.238], [5.486, 10.684, 20.952], [1.671, 5.537, 18.804], [2.53, 3.644, 18.628], [1.42, 10.712, 16.6], [0.565, 1.933, 22.765], [8.206, 7.186, 20.756], [6.994, 8.753, 18.477], [9.563, 5.46, 19.138], [5.346, 5.254, 17.384], [3.006, 5.436, 22.714], [8.25, 7.087, 18.443], [0.235, 7.179, 20.952], [0.137, 2.222, 14.776], [2.18, 6.938, 16.856], [6.419, 0.812, 18.29], [8.148, 10.607, 18.68], [9.474, 8.972, 19.175], [0.237, 3.683, 20.952], [2.956, 10.682, 20.754], [7.157, 9.907, 14.954], [9.622, 5.431, 21.239], [4.34, 5.704, 15.259], [4.223, 9.017, 19.107], [0.05, 1.83, 16.775], [1.656, 8.856, 18.68], [8.256, 1.936, 22.714], [1.708, 10.681, 22.339], [8.664, 8.824, 15.778], [9.202, 1.94, 19.034], [7.12, 9.723, 12.154], [9.622, 1.933, 21.238], [5.814, 1.933, 22.768], [6.958, 7.183, 22.341], [8.325, 3.852, 18.482], [3.007, 8.933, 22.713], [3.062, 7.205, 18.673], [3.006, 1.934, 22.707], [3.936, 3.643, 17.132], [8.253, 5.434, 22.711], [4.372, 5.434, 21.239], [4.134, 5.337, 19.08], [8.257, 8.933, 22.714], [8.206, 10.684, 20.757], [5.105, 1.832, 17.353], [5.486, 3.683, 20.954], [2.957, 7.183, 20.756], [5.815, 8.936, 22.765], [3.028, 8.933, 14.94], [0.233, 10.682, 20.952], [6.868, 3.023, 11.89], [4.374, 1.933, 21.236], [6.96, 10.683, 22.343], [5.486, 7.185, 20.951], [5.477, 8.494, 18.277], [9.977, 8.175, 14.504], [8.692, 2.794, 16.698], [7.974, 5.768, 15.663], [5.755, 10.058, 12.6], [9.188, 10.475, 16.905], [1.584, 4.339, 10.601], [7.239, 3.205, 16.181], [0.093, 1.37, 12.232], [8.715, 5.887, 14.303], [4.837, 7.256, 17.545], [3.852, 10.772, 16.856], [5.377, 4.691, 14.659], [2.697, 10.175, 15.971], [0.192, 8.643, 18.279], [3.99, 1.885, 19.076]]}, "run_times": ["melt and quench of 2 cells with the learned potential PET-MAD, 64 runs (160 atoms): 2,552 to 5,423 s each on 4 vCPUs (AMD EPYC, Intel Xeon).", "r²SCAN relaxation, 127 runs (160 atoms): 100 to 763 s each on 16 vCPUs (AMD EPYC, Intel Xeon).", "HSE06 single point, 4 runs (160 atoms): 381 to 795 s each on 16 vCPUs (AMD EPYC, Intel Xeon)."]}